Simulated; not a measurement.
{"formula": "Sr3Pd6PtB2", "space_group": "R-3m", "property": "plasma frequency and Fermi velocity", "method": {"name": "r²SCAN", "program": "The DFT code and BoltzTraP2 26.3.1", "known_error": "In our tests on 28 metals, its plasma frequencies missed the measured ones by 13% in the median and were mostly too high, most of all in the magnets Fe and FeSn, at 1.7 and 2.6 times the measured."}, "notes": ["BoltzTraP2 interpolated the bands from 5975 irreducible k-points. The sums over the Fermi surface are at 300 K, without spin–orbit coupling. The plasma frequency is Drude's, unscreened. All electrons are taken to have one mean free path λ, which isn't calculated. Correlations that make electrons heavier are left out."], "values": {"plasma_frequency_eV": 2.68, "rms_fermi_velocity_1e5_m_per_s": 4.78, "resistivity_times_mean_free_path_1e-16_ohm_m2": 34.9, "lowest_plasma_frequency_eV": 2.14, "highest_plasma_frequency_eV": 3.53, "resistivity_times_mean_free_path_along_best_axis_1e-16_ohm_m2": 22.0, "resistivity_times_mean_free_path_along_worst_axis_1e-16_ohm_m2": 49.4}, "structure": {"cell": {"a": 5.597, "c": 23.248}, "sites": [["Sr", "3a", 0, 0, 0], ["Sr", "6c", 0, 0, 0.145], ["Pd", "18h", 0.1646, 0.8354, 0.3963], ["Pt", "3b", 0, 0, 0.5], ["B", "6c", 0, 0, 0.3306]], "relaxed_in": "r²SCAN", "starting_structure": "a calculated one from the Open Quantum Materials Database"}, "ground_state": {"method": "r²SCAN", "program": "dft", "energy_above_hull_meV_per_atom": 3, "magnetic_order": "none"}, "notes_on_the_results": {"notes": ["The plasma frequency is 2.14 eV in the ab plane and 3.53 along c, with a root mean square of 2.68. On their own k-mesh, these sums have 0.21 states per eV and atom at the Fermi level.", "The resistivity times λ is 49.4 × 10⁻¹⁶ Ω m² in the ab plane and 22.0 along c, with a harmonic mean of 34.9."]}, "run_times": {"this_property": ["r²SCAN single point with band energies (12 atoms, 196 k-points, bands at 48 k-points): 20 s on 4 vCPUs (AMD EPYC).", "r²SCAN single point with band energies, 16 runs (12 atoms, 196 k-points): from 12 s (bands at 132 k-points) to 35 s (bands at 996 k-points) on 16 vCPUs (AMD EPYC), summing to 7.1 min.", "BoltzTraP2, band interpolation and Boltzmann transport, 5 runs (12 atoms, 4 bands): from 4 s (48 irreducible k-points) to 36 s (2,128 irreducible k-points) on 4 vCPUs (AMD EPYC), summing to 55 s.", "BoltzTraP2, band interpolation and Boltzmann transport (12 atoms, 4 bands, 5,975 irreducible k-points): 2.2 min on 32 vCPUs (AMD EPYC).", "Together these used 3.2 vCPU-hours."]}}